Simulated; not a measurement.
{"formula": "C12H24CdCl6N4O2", "space_group": "P-1", "property": "electric field gradients and quadrupole couplings", "method": {"name": "r²SCAN+rVV10", "program": "dft", "known_error": "In our tests on 74 crystals, 83 quadrupole couplings of various elements lay typically 10% from the measured ones, and within 25% four times in five, though small ones can be far off."}, "notes": ["The gradients are for atoms at rest. Vzz is the tensor's principal value of largest size. A coupling is the size of eQVzz/h, for the isotope's tabulated quadrupole moment Q (Stone, IAEA, INDC(NDS)-0833, 2021). A site's number counts its element's sites in the structure's order.", "Our tests had no ²H, and no ¹⁴N in a molecule. Where water or a CH₃, NH₃ or NH₄ group turns, a measured coupling is an average, and can be far smaller.", "The remaining notes are on the crystal's structure and ground state.", "In a crystal of molecules, the gap in r²SCAN+rVV10 was typically 35 to 45% narrower than by G₀W₀ in our tests."], "caution": "Some of these results are doubtful; see the notes after them.", "values": {"sites": {"N1": {"Vzz_1e21_V_per_m2": 2.36, "asymmetry": 0.04, "isotope": "14N", "quadrupole_coupling_size_MHz": 1.16, "highest_NQR_line_MHz": 0.886}, "N2": {"Vzz_1e21_V_per_m2": 1.98, "asymmetry": 0.87, "isotope": "14N", "quadrupole_coupling_size_MHz": 0.979, "highest_NQR_line_MHz": 0.947}, "H1": {"Vzz_1e21_V_per_m2": 3.43, "asymmetry": 0.12, "isotope": "2H", "quadrupole_coupling_size_MHz": 0.237, "highest_NQR_line_MHz": 0.185}, "H2": {"Vzz_1e21_V_per_m2": 3.96, "asymmetry": 0.11, "isotope": "2H", "quadrupole_coupling_size_MHz": 0.274, "highest_NQR_line_MHz": 0.213}, "H3": {"Vzz_1e21_V_per_m2": 2.65, "asymmetry": 0.04, "isotope": "2H", "quadrupole_coupling_size_MHz": 0.183, "highest_NQR_line_MHz": 0.139}, "H4": {"Vzz_1e21_V_per_m2": 2.7, "asymmetry": 0.04, "isotope": "2H", "quadrupole_coupling_size_MHz": 0.186, "highest_NQR_line_MHz": 0.142}, "H5": {"Vzz_1e21_V_per_m2": 2.73, "asymmetry": 0.06, "isotope": "2H", "quadrupole_coupling_size_MHz": 0.189, "highest_NQR_line_MHz": 0.144}, "H6": {"Vzz_1e21_V_per_m2": 2.76, "asymmetry": 0.03, "isotope": "2H", "quadrupole_coupling_size_MHz": 0.191, "highest_NQR_line_MHz": 0.144}, "H7": {"Vzz_1e21_V_per_m2": 2.0, "asymmetry": 0.14, "isotope": "2H", "quadrupole_coupling_size_MHz": 0.138, "highest_NQR_line_MHz": 0.109}, "H8": {"Vzz_1e21_V_per_m2": 2.56, "asymmetry": 0.08, "isotope": "2H", "quadrupole_coupling_size_MHz": 0.177, "highest_NQR_line_MHz": 0.137}, "H9": {"Vzz_1e21_V_per_m2": 2.63, "asymmetry": 0.09, "isotope": "2H", "quadrupole_coupling_size_MHz": 0.182, "highest_NQR_line_MHz": 0.14}, "H10": {"Vzz_1e21_V_per_m2": 2.93, "asymmetry": 0.05, "isotope": "2H", "quadrupole_coupling_size_MHz": 0.202, "highest_NQR_line_MHz": 0.154}, "H11": {"Vzz_1e21_V_per_m2": 2.6, "asymmetry": 0.05, "isotope": "2H", "quadrupole_coupling_size_MHz": 0.18, "highest_NQR_line_MHz": 0.137}, "H12": {"Vzz_1e21_V_per_m2": 2.53, "asymmetry": 0.08, "isotope": "2H", "quadrupole_coupling_size_MHz": 0.175, "highest_NQR_line_MHz": 0.134}, "Cd": {"Vzz_1e21_V_per_m2": 4.84, "asymmetry": 0.61}, "C1": {"Vzz_1e21_V_per_m2": 4.48, "asymmetry": 0.12}, "C2": {"Vzz_1e21_V_per_m2": 3.36, "asymmetry": 0.22}, "C3": {"Vzz_1e21_V_per_m2": 3.76, "asymmetry": 0.57}, "C4": {"Vzz_1e21_V_per_m2": 2.72, "asymmetry": 0.23}, "C5": {"Vzz_1e21_V_per_m2": -3.68, "asymmetry": 0.86}, "C6": {"Vzz_1e21_V_per_m2": -3.57, "asymmetry": 0.79}, "O": {"Vzz_1e21_V_per_m2": -13.6, "asymmetry": 0.79, "isotope": "17O", "quadrupole_coupling_size_MHz": 8.41, "highest_NQR_line_MHz": 2.3}, "Cl1": {"Vzz_1e21_V_per_m2": 5.6, "asymmetry": 0.57, "Vzz_axis": "at 87° to the line to its nearest atom, an H", "isotope": "35Cl", "quadrupole_coupling_size_MHz": 11.1, "highest_NQR_line_MHz": 5.83}, "Cl2": {"Vzz_1e21_V_per_m2": 3.24, "asymmetry": 0.4, "Vzz_axis": "at 61° to the line to its nearest atom, an H", "isotope": "35Cl", "quadrupole_coupling_size_MHz": 6.41, "highest_NQR_line_MHz": 3.29}, "Cl3": {"Vzz_1e21_V_per_m2": 7.25, "asymmetry": 0.11, "Vzz_axis": "towards a neighbouring Cd", "isotope": "35Cl", "quadrupole_coupling_size_MHz": 14.3, "highest_NQR_line_MHz": 7.18}}}, "structure": {"cell": {"a": 7.639, "b": 7.713, "c": 9.593, "alpha": 79.98, "beta": 81.28, "gamma": 66.93}, "sites": [["N", "2i", 0.2709, 0.3537, 0.9524], ["N", "2i", 0.3914, 0.8497, 0.4543], ["H", "2i", 0.0307, 0.0049, 0.6348], ["H", "2i", 0.0688, 0.1832, 0.6372], ["H", "2i", 0.1546, 0.5724, 0.6299], ["H", "2i", 0.1515, 0.3581, 0.9109], ["H", "2i", 0.2163, 0.4464, 0.3951], ["H", "2i", 0.2239, 0.4281, 0.0393], ["H", "2i", 0.2642, 0.9616, 0.4833], ["H", "2i", 0.3147, 0.5913, 0.8363], ["H", "2i", 0.3102, 0.8654, 0.2555], ["H", "2i", 0.3482, 0.2138, 0.9869], ["H", "2i", 0.474, 0.6027, 0.1113], ["H", "2i", 0.5243, 0.172, 0.3463], ["Cd", "1a", 0, 0, 0], ["C", "2i", 0.283, 0.4507, 0.6058], ["C", "2i", 0.3161, 0.3816, 0.4757], ["C", "2i", 0.389, 0.4375, 0.8462], ["C", "2i", 0.4168, 0.3656, 0.7058], ["C", "2i", 0.4201, 0.7885, 0.3273], ["C", "2i", 0.4833, 0.2307, 0.4469], ["O", "2i", 0.0699, 0.1005, 0.5711], ["Cl", "2i", 0.0504, 0.1748, 0.1964], ["Cl", "2i", 0.093, 0.6624, 0.1693], ["Cl", "2i", 0.3535, 0.9232, 0.8946]], "relaxed_in": "r²SCAN+rVV10", "starting_structure": "a measured one from the Crystallography Open Database"}, "ground_state": {"method": "r²SCAN+rVV10", "program": "dft", "energy_above_hull_meV_per_atom": 133, "magnetic_order": "none"}, "notes_on_the_results": {"notes": ["By Löwdin's projections, Cl1's p orbital along the axis of Vzz holds 1.87 electrons, and the two across it 1.92 each on average; Cl2's p orbital along the axis of Vzz holds 1.88 electrons, and the two across it 1.90 each on average; Cl3's p orbital along the axis of Vzz holds 1.85 electrons, and the two across it 1.94 each on average. These counts move charge from anions to cations, so they compare only between sites with like neighbours, and to about 0.03 electron. In our tests an imbalance of under 0.2 electron followed the gradient poorly.", "Where the asymmetry is near 1, Vzz's sign and axis say little."]}, "run_times": {"this_property": ["r²SCAN+rVV10 single point with electric field gradients (49 atoms, 80 k-points): 17 s on 16 vCPUs (AMD EPYC).", "r²SCAN+rVV10 single point (49 atoms, 80 k-points): 25 s on 16 vCPUs (AMD EPYC).", "Together these used 11 vCPU-minutes."]}}